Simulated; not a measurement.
{"formula": "C7H7NO4S", "space_group": "P2_1/c", "property": "band gap", "method": {"name": "HSE06, without phonons or spin–orbit coupling, but for the values that name the coupling", "program": "dft", "known_error": ""}, "notes": ["Coordinates of k are in the reciprocal axes of the conventional cell."], "values": {"band_gap_eV": 3.87, "gap_type": "direct", "valence_top_at": "zone-boundary point k = (0.5, 0, 0)", "conduction_bottom_at": "zone-boundary point k = (0.5, 0, 0)", "least_direct_gap_eV": 3.87, "band_gap_with_spin_orbit_eV": 3.87}, "structure": {"cell": {"a": 6.177, "b": 7.755, "c": 16.218, "beta": 90.74}, "sites": [["C", "4e", 0.0855, 0.1993, 0.3914], ["C", "4e", 0.0944, 0.7456, 0.4527], ["C", "4e", 0.1134, 0.1919, 0.0286], ["C", "4e", 0.1234, 0.6449, 0.0904], ["C", "4e", 0.2065, 0.2179, 0.952], ["C", "4e", 0.2145, 0.6708, 0.0134], ["C", "4e", 0.3535, 0.7106, 0.2352], ["H", "4e", 0.1518, 0.1773, 0.3307], ["H", "4e", 0.1597, 0.7233, 0.3923], ["H", "4e", 0.2069, 0.7257, 0.7563], ["H", "4e", 0.3679, 0.1706, 0.9406], ["H", "4e", 0.3758, 0.6251, 0.0002], ["H", "4e", 0.4544, 0.6984, 0.7019], ["H", "4e", 0.4436, 0.6525, 0.2865], ["O", "4e", 0.1417, 0.0779, 0.7118], ["O", "4e", 0.1448, 0.0557, 0.1547], ["O", "4e", 0.4327, 0.078, 0.0807], ["O", "4e", 0.4732, 0.0266, 0.6301], ["N", "4e", 0.2388, 0.1022, 0.0927], ["S", "4e", 0.2802, 0.5407, 0.1684]], "relaxed_in": "r²SCAN+rVV10", "starting_structure": "a measured one from the Crystallography Open Database"}, "ground_state": {"method": "r²SCAN+rVV10", "program": "dft", "energy_above_hull_meV_per_atom": 403, "band_gap_eV": 3.04, "magnetic_order": "none"}, "notes_on_the_results": {"notes": ["Spin–orbit coupling doesn't change the gap in r²SCAN on this structure, and so is taken not to change HSE06's.", "The remaining notes are on the crystal's structure and ground state.", "Its volume ends 8% smaller than in the measured structure from which it began. The calculation leaves out thermal and zero-point expansion."]}, "run_times": {"this_property": ["HSE06 single point with band energies (80 atoms, 8 k-points, bands at 5 k-points): 30 s on 32 vCPUs (Intel Xeon).", "r²SCAN single point, 2 runs (80 atoms): 7 s (12 k-points) and 16 s (48 k-points) on 16 vCPUs (Intel Xeon).", "r²SCAN single point with band energies, 4 runs (80 atoms, 12 k-points): from 13 s (bands at 8 k-points) to 43 s (bands at 38 k-points) on 16 vCPUs (Intel Xeon), summing to 1.9 min.", "r²SCAN+SOC single point with band energies (80 atoms, 12 k-points, with a search for the band edges over many further k-points): 35 s on 16 vCPUs (Intel Xeon).", "Together these used 62 vCPU-minutes.", "Of these, the runs added for a study of the band edges with spin–orbit coupling (methods run: r²SCAN, r²SCAN+SOC) used 46 vCPU-minutes.", "A calculation may also rest on runs that weren't added for it."]}}